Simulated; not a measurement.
{"formula": "In3SbO7", "space_group": "Cmcm", "property": "relaxed structure and formation energy", "method": {"name": "r²SCAN", "program": "dft", "known_error": "On oxides and halides in our tests, it missed measured formation enthalpies by 0.07 eV per atom and volumes by 1% on average. Its competing phases and elements may have used any of our builds. Put on one zero, their energies agreed within 0.13 meV per atom in nine of ten, but about one magnetic run in fifty ended in another state."}, "notes": ["A learned potential took the relaxation's first steps, and DFT finished it. No distortion of lower symmetry was looked for, except any that an order of spins or orbitals brings, so the crystal may be unstable against one.", "The values with spin–orbit coupling rest on a further run, with no atom moved. All the others leave it out.", "The hull is built from a list of measured and predicted phases of these elements, in the same method. Most of those were relaxed by a learned potential and then loosely by DFT, which in a few left the potential's cell as it was.", "A label such as In1 counts that element's sites, in the structure's order.", "Our list of phases has no other structure of this formula, so none was compared.", "The gap of an oxide of Zn, Cd, In or tetravalent Sn in r²SCAN is often half the real one."], "values": {"formation_energy_eV_per_atom": -1.729, "energy_above_hull_meV_per_atom": 52, "cohesive_energy_eV_per_atom": 4.42, "band_gap_eV": 1.32, "gap_is_direct": false, "least_direct_gap_eV": 1.48, "density_g_per_cm3": 7.17, "volume_Å3_per_atom": 12.17, "magnetic_order": "none", "formation_energy_with_spin_orbit_eV_per_atom": -1.723, "band_gap_with_spin_orbit_eV": 1.33, "least_direct_gap_with_spin_orbit_eV": 1.48, "dimensions_of_bonding": 3, "is_polar": false, "nearest_neighbours_Å": {"Sb–O": 1.95, "In–O": 2.13}, "neighbours": {"In1": "8 O (2 at 2.24, 2 at 2.31 and 4 at 2.53 Å) [InO₈ cube]", "In2": "7 O at 2.13 to 2.43 Å", "Sb": "6 O (2 at 1.95 and 4 at 1.96 Å) [SbO₆ octahedron, angles 82 to 98°]", "O1 and O3": "4 In at 2.13 to 2.31 Å", "O2": "2 Sb at 1.95 Å (138° apart) and 2 In at 2.43 Å", "O4": "1 Sb at 1.96 Å and 3 In (1 at 2.17, 1 at 2.32 and 1 at 2.53 Å)"}, "shortest_distances_of_other_pairs_Å": {"In–In": 3.43, "In–Sb": 3.48, "Sb–Sb": 3.63}, "lowest_mixture_of_other_formulas": [{"formula": "InSbO4", "space_group": "P2_1/c", "share_of_atoms": 0.545, "formation_energy_eV_per_atom": -1.723, "structure_is_from": "Alexandria"}, {"formula": "In2O3", "space_group": "Ia-3", "share_of_atoms": 0.455, "formation_energy_eV_per_atom": -1.851, "structure_is_from": "the Materials Project"}], "energy_above_that_mixture_meV_per_atom": 52}, "structure": {"cell": {"a": 7.22, "b": 10.211, "c": 7.266}, "sites": [["In", "4a", 0, 0, 0], ["In", "8g", 0.2377, 0.2635, 0.25], ["Sb", "4b", 0, 0.5, 0], ["O", "4c", 0, 0.1399, 0.25], ["O", "4c", 0, 0.4317, 0.25], ["O", "4c", 0, 0.8709, 0.25], ["O", "16h", 0.2011, 0.3724, 0.5285]], "relaxed_in": "r²SCAN", "before_relaxation": {"source": "a calculated one from the Alexandria database", "space_group": "Cmcm", "cell": {"a": 7.309, "b": 10.356, "c": 7.374}, "sites": [["In", "4a", 0, 0, 0], ["In", "8g", 0.2381, 0.2632, 0.25], ["Sb", "4b", 0, 0.5, 0], ["O", "4c", 0, 0.1399, 0.25], ["O", "4c", 0, 0.4316, 0.25], ["O", "4c", 0, 0.8708, 0.25], ["O", "16h", 0.2017, 0.3723, 0.5276]]}}, "notes_on_the_results": {"notes": ["Through its 8 O, In1 shares edges with 10 In and 2 Sb. Through its 7 O, In2 shares edges with 7 In and 2 Sb, and corners with 1 In and 2 Sb. Through its 6 O, Sb shares edges with 6 In, and corners with 4 In and 2 Sb (Sb–O–Sb 138°).", "The formation energy is relative to tetragonal In, rhombohedral Sb and O₂ molecules.", "The relaxed crystal is itself among the listed phases, one from Alexandria.", "No moments survive from a start with parallel spins.", "The band gap is indirect, from the zone-boundary point k = (0, 1, 0) to Γ. The least direct gap lies at Γ. Here k is in the reciprocal axes of the conventional cell."]}, "run_times": {"relaxation_and_ground_state": ["The learned potential PET-MAD, first guess at the structure, which DFT may not use (22 atoms): 10 s on 4 vCPUs (Intel Xeon).", "r²SCAN single point, 3 runs (22 atoms): from 10 s (36 k-points) to 18 s (144 k-points) on 4 vCPUs (AMD EPYC), summing to 45 s.", "r²SCAN relaxation (22 atoms, 48 k-points, 5 steps): 7 s on 16 vCPUs (AMD EPYC).", "r²SCAN single point with band energies (22 atoms, 48 k-points, bands at 53 k-points): 10 s on 16 vCPUs (AMD EPYC).", "r²SCAN single point with band energies (22 atoms, 48 k-points, bands at 8 k-points): 12 s on 4 vCPUs (AMD EPYC).", "r²SCAN+SOC single point with band energies (22 atoms, 36 k-points, bands at 11 k-points): 14 s on 16 vCPUs (AMD EPYC).", "Together these used 13 vCPU-minutes."]}}